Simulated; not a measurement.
{"conductor": "Ta (bcc)", "space_group": "Im-3m (229)", "shape": "a free-standing wire along [100]", "atoms_in_the_bare_cut's_repeat": "Ta6", "nominal_diameter_nm_at_r²SCAN's_lattice": 0.65, "series": ["The wires of Ta (bcc) along [100]"], "about": "The ballistic conductance counts the channels that are open along the current, with the atoms at rest. It's the most that this perfect periodic structure could pass, with ideal contacts, and isn't a resistivity: a real line conducts far less once it's longer than a mean free path, and roughness can scatter its surface's states most.", "method": "Plane-wave PAW DFT in VASP, in r²SCAN, PBEsol, RPBE and PBEsol+SOC, at 450 eV, with the datasets Ta_pv, about 11 Å of vacuum and no dipole correction. The structure is r²SCAN's, and in PBEsol and RPBE it's scaled evenly to that method's own bulk volume, without being relaxed again. PBEsol+SOC adds spin–orbit coupling to PBEsol's converged potential, without further self-consistency. The self-consistent run, which gives the work function, has a Gaussian smearing of 0.06 eV, and k-points that span 60 Å or more. In its fixed potential we took the bands and their slopes at 87 k-points in r²SCAN, on a mesh that is 5 times as fine near the Fermi level. Our own script then continued each level linearly across its cell of that mesh, found the chemical potential at 300 K, and averaged the number of open channels over the electrons' energies. The bulk's values are calculated likewise, along the same direction. The nominal diameter and cross-section are those of a cylinder that holds the conductor's atoms at the bulk's mean volume for an atom. The excess energy is at 0 K, over as much of the bulk crystal as its atoms make. 1 fΩ m² is 10⁻¹⁵ Ω m², and one quantum is 77.5 µS.", "structure_found_by": "Of the round cuts of about this diameter through the crystal, we took the one that breaks the fewest bonds for its girth, by a count of bonds and not by DFT. It keeps r²SCAN's bulk lattice along its axis, in the shortest repeat. PBEsol relaxed all its atoms, both as cut and from a shaken start with no symmetry. The shaken one ended no lower, to within 4 meV, so r²SCAN then relaxed the other. Longer repeats and other packings weren't searched, so it needn't be the lowest form, and a real wire might reconstruct or break up. r²SCAN's relaxation has 0.1 eV of smearing, and k-points that span 40 Å or more. With those it also tried a start with parallel moments and one with mixed signs. No moment of 0.1 μB stayed that lowers the cell by 3 meV, so the final runs start with no spin. r²SCAN was also searched again with its final run's settings, from parallel and mixed moments, and the lowest settled state is taken if it's over 3 meV lower, in that method alone and with no further relaxation.", "tests": "Our sums gave free electrons' exact conductance within 1% in one, two and three dimensions, but they can miscount at a node or a small gap, usually upwards, unless the mesh there is very fine. Several metals' bulk conductances are within about 1% of those that a second code, our DFT code, gave by another method, and CoSi's and CuAl2's within 3%. A finer mesh moved most tested bulks' by at most about 1%. In six wires, of Cu, Ru, Mo, NiAl, CoSi and NbAs, a cutoff of 600 eV, 5 Å more vacuum or denser k-points in the self-consistent run moved r²SCAN's conductance by at most 1.3%, its excess energy by 0.2% and its work function by 0.09 eV (2%). Two other settings matter more. ", "lab_check": "The conductance hasn't been checked against measurements. The work functions missed our check, on 24 clean faces of ten elements, in films of 1.5 nm or more, against Derry, Kern and Worth's recommended values (as arXiv:1902.07811 quotes them). On average r²SCAN's were 0.28 eV (5.9%) off, PBEsol's 0.20 eV (4.2%) and RPBE's 0.41 eV (8.7%), mostly too low, where our mark was 5%. Their changes between faces were 38 to 43% off, against a mark of 35%, though about 89% had the right sign.", "results": {"r²SCAN": {"ballistic_conductance_along": {"[100]": {"the_bulk's_per_fOhm_m2": 1.76, "over_the_bulk's": 1.03, "quanta_with_the_chemical_potential_shifted_by_eV": {"-0.2": 6.12, "-0.1": 7.35, "+0.1": 7.61, "+0.2": 7.94}, "conductivity_over_the_bulk's_if_all_states_had_one_lifetime": 0.991}}, "the_bulk's_density_of_states": 1.22, "work_function_eV": 3.71, "excess_energy_eV_per_atom": 1.854, "excess_energy_per_nominal_surface_J_m2": 2.65}, "PBEsol": {"lengths_scaled_by": 0.992, "ballistic_conductance_along": {"[100]": {"in_quanta_of_2e2_over_h": 7.35, "per_area_of_the_cross_section_per_fOhm_m2": 1.76, "the_bulk's_per_fOhm_m2": 1.85, "over_the_bulk's": 0.952, "quanta_with_the_chemical_potential_shifted_by_eV": {"-0.2": 6.52, "-0.1": 7.02, "+0.1": 8.01, "+0.2": 9.33}, "conductivity_over_the_bulk's_if_all_states_had_one_lifetime": 0.893}}, "density_of_states_at_the_chemical_potential_per_eV_and_atom_of_the_conductor": 1.33, "the_bulk's_density_of_states": 1.26, "work_function_eV": 3.75, "excess_energy_eV_per_atom": 1.887, "excess_energy_per_nominal_surface_J_m2": 2.74}, "RPBE": {"lengths_scaled_by": 1.0092, "ballistic_conductance_along": {"[100]": {"in_quanta_of_2e2_over_h": 7.8, "per_area_of_the_cross_section_per_fOhm_m2": 1.81, "the_bulk's_per_fOhm_m2": 1.74, "over_the_bulk's": 1.04, "quanta_with_the_chemical_potential_shifted_by_eV": {"-0.2": 6.06, "-0.1": 7.14, "+0.1": 7.73, "+0.2": 8.45}, "conductivity_over_the_bulk's_if_all_states_had_one_lifetime": 0.967}}, "density_of_states_at_the_chemical_potential_per_eV_and_atom_of_the_conductor": 1.48, "the_bulk's_density_of_states": 1.33, "work_function_eV": 3.57, "excess_energy_eV_per_atom": 1.633, "excess_energy_per_nominal_surface_J_m2": 2.29}, "PBEsol+SOC": {"lengths_scaled_by": 0.992, "ballistic_conductance_along": {"[100]": {"in_quanta_of_2e2_over_h": 7.34, "per_area_of_the_cross_section_per_fOhm_m2": 1.76, "the_bulk's_per_fOhm_m2": 1.86, "over_the_bulk's": 0.944, "quanta_with_the_chemical_potential_shifted_by_eV": {"-0.2": 6.39, "-0.1": 6.95, "+0.1": 6.99, "+0.2": 7.5}, "conductivity_over_the_bulk's_if_all_states_had_one_lifetime": 0.76}}, "density_of_states_at_the_chemical_potential_per_eV_and_atom_of_the_conductor": 1.51, "the_bulk's_density_of_states": 1.3}}, "agreement_on_the_conductance_per_area": {"[100]": {"range_across_methods_as_percent_of_their_mean": 3, "it_is": "above the bulk's in some methods, and below it in others"}}, "inside_the_wire": {"about": "In r²SCAN. The shares of the conductance along [100] weigh each state by its projections on the atoms' spheres, which favour d orbitals.", "a_bond_joins_atoms_of_the_ideal_cut_within_A": 3.44, "percent_of_the_bulk's_bonds_lost": 43, "mean_change_in_a_bond's_length_percent": -4.5, "widest_distance_across_between_nuclei_A": 4.8, "percent_of_atoms_that_lost_a_bond": 100, "percent_of_the_conductance_on_those": 100}, "structure_in_r²SCAN": {"repeat_A": [[3.3087, 0.0, 0.0]], "currents'_directions": {"[100]": [1.0, 0.0, 0.0]}, "atoms_A": [["Ta", 0.0, 4.05, 5.881], ["Ta", 1.654, 4.05, 8.148], ["Ta", 1.654, 6.23, 6.016], ["Ta", 1.654, 1.87, 6.016], ["Ta", 0.0, 6.23, 8.014], ["Ta", 0.0, 1.87, 8.014]]}, "run_times": ["r²SCAN relaxation of a bulk crystal, in VASP, 2 runs (1 atoms): 11 to 31 s each on 16 vCPUs (AMD EPYC, Intel Xeon).", "r²SCAN bands of a bulk crystal, in VASP (1 atoms): 319 s on 16 vCPUs (Intel Xeon).", "PBEsol relaxation of a bulk crystal, in VASP, 2 runs (1 atoms): 5 to 12 s each on 16 vCPUs (AMD EPYC, Intel Xeon).", "PBEsol bands of a bulk crystal, in VASP (1 atoms): 77 s on 16 vCPUs (AMD EPYC).", "RPBE relaxation of a bulk crystal, in VASP, 2 runs (1 atoms): 8 to 14 s each on 16 vCPUs (AMD EPYC).", "RPBE bands of a bulk crystal, in VASP (1 atoms): 88 s on 16 vCPUs (AMD EPYC).", "PBEsol bands with spin–orbit coupling of a bulk crystal, in VASP (1 atoms): 309 s on 16 vCPUs (Intel Xeon).", "PBEsol relaxation of a wire, in VASP, 2 runs (6 atoms): 56 to 60 s each on 16 vCPUs (AMD EPYC, Intel Xeon).", "r²SCAN relaxation of a wire, in VASP (6 atoms): 138 s on 16 vCPUs (Intel Xeon).", "r²SCAN single point of a wire, in VASP, 4 runs (6 atoms): 179 to 1,426 s each on 16 vCPUs (AMD EPYC, Intel Xeon).", "r²SCAN bands of a wire, in VASP (6 atoms): 354 s on 16 vCPUs (AMD EPYC).", "r²SCAN single point of a bulk crystal, in VASP (1 atoms): 61 s on 16 vCPUs (Intel Xeon).", "PBEsol bands of a wire, in VASP (6 atoms): 259 s on 16 vCPUs (Intel Xeon).", "PBEsol single point of a bulk crystal, in VASP (1 atoms): 25 s on 16 vCPUs (AMD EPYC).", "RPBE bands of a wire, in VASP (6 atoms): 221 s on 16 vCPUs (AMD EPYC).", "RPBE single point of a bulk crystal, in VASP (1 atoms): 13 s on 16 vCPUs (Intel Xeon).", "PBEsol bands with spin–orbit coupling of a wire, in VASP (6 atoms): 1,066 s on 16 vCPUs (Intel Xeon)."]}